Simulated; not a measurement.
{"formula": "K2Pu(BO3)2", "space_group": "R-3m", "property": "band gap", "method": {"name": "HSE06, without phonons or spin–orbit coupling", "program": "dft", "known_error": "We have no test on such magnets, and in our tests on four magnetic dioxides of actinides HSE06 missed the measured gap by 0.3 eV on average."}, "notes": ["Spin–orbit coupling, which is left out, splits a partly filled f shell, and may change this gap markedly.", "Coordinates of k are in the reciprocal axes of the conventional cell.", "The remaining notes are on the crystal's structure and ground state.", "A partly filled 5f shell has several states in r²SCAN, and a calculation can end in one that is up to 0.1 eV per atom above the lowest, with another gap and another ranking of the magnetic orders.", "r²SCAN puts the filled 5f levels of plutonium too high and the empty ones too low, so the real gap may be much wider than r²SCAN's, as it was by 1.5 to 2 eV in our tests of three dioxides.", "r²SCAN can choose the wrong magnetic order, or give one to a crystal that really has none."], "caution": "The crystal's structure or ground state is in some doubt; see the notes after the results.", "values": {"band_gap_eV": 2.77, "gap_type": "direct", "valence_top_at": "zone-boundary point k = (0, 0, 1.5)", "conduction_bottom_at": "zone-boundary point k = (0, 0, 1.5)", "least_direct_gap_eV": 2.77, "band_gap_with_spin_orbit_eV": null}, "structure": {"cell": {"a": 5.464, "c": 17.869}, "sites": [["K", "6c", 0, 0, 0.2094], ["Pu", "3a", 0, 0, 0], ["B", "6c", 0, 0, 0.4082], ["O", "18h", 0.1456, 0.8544, 0.5914]], "relaxed_in": "r²SCAN", "starting_structure": "a calculated one from the Alexandria database"}, "ground_state": {"method": "r²SCAN", "program": "dft", "energy_above_hull_meV_per_atom": 34, "band_gap_eV": 1.04, "band_gap_with_spin_orbit_eV": 0.9, "magnetic_order": "ferromagnetic", "kind_of_order_is_decided_in_this_method": false}, "notes_on_the_results": {"notes": ["Both edges belong to the majority spin.", "HSE06 with spin–orbit coupling isn't set up here for magnets. The change that the coupling makes in r²SCAN would leave a gap of 2.63 eV, but what it does to this partly filled shell there needn't hold in HSE06.", "The remaining notes are on the crystal's structure and ground state.", "The ground state's moments on plutonium are the spins alone, without the orbital moments that spin–orbit coupling brings. The real moments on plutonium, and their order, may be quite different, or they may vanish.", "The magnetic order is undecided, since an order that lay near or below parallel spins in rougher runs has no final run on this structure.", "A distortion to a lower symmetry strains the crystal by up to 0.5% and shifts atoms by up to 0.03 Å, which is averaged out in the structure that is given."]}, "run_times": {"this_property": ["HSE06 single point with band energies, 2 runs (11 atoms, 48 k-points, bands at 4 k-points, spin-polarised): 88 s to 3.6 min each on 16 vCPUs.", "PBEsol+U single point, 2 runs (11 atoms, 18 k-points, spin-polarised): 7 to 10 s each on 4 vCPUs (Intel Xeon).", "PBEsol+U search for the lowest filling of the orbitals (11 atoms, 18 k-points, spin-polarised, light settings): 74 s on 4 vCPUs (Intel Xeon).", "Together these used 87 vCPU-minutes."]}}